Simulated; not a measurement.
{"formula": "Hf5Ge3", "space_group": "P6_3/mcm", "property": "surface energy and work function", "of": {"face": "(1 0 -1 1)", "termination": "half a plane of Hf, with Ge at 0.59 Å beneath it as cut"}, "method": {"name": "r²SCAN on a slab", "program": "dft", "known_error": "In our r²SCAN tests, work functions were 0.2 eV too low on average and up to 0.7 (37 faces of 16 crystals), and five elements' mean surface energies within 21% of measurement; compounds' are untested."}, "notes": ["The surface stress is rough: in our test on one face of a metal, it went from 0.8 to 1.9 N/m with the mesh and the thickness.", "The cut leaves half of one plane on each side, and a face that ends in a whole plane can have very different values.", "The cut breaks 25.6 Hf–Hf (2.77 to 3.48 Å) and 22.7 Hf–Ge (2.72 to 2.97 Å) bonds per nm², for the two new faces together.", "The slab is bare and stoichiometric. A learned potential (PET-OMat) chose its cut and starting positions, from which r²SCAN relaxed it. A reconstruction may have been missed, and no other thickness was tried.", "The values leave out spin–orbit coupling."], "values": {"surface_energy_J_per_m2": 2.03, "work_function_eV": 3.7, "tensile_surface_stress_averaged_over_directions_N_per_m": 2.7, "outer_atoms_move_out_from_slab_middle_A": {"Hf": -0.28}}, "structure": {"cell": {"a": 7.96, "c": 5.53}, "sites": [["Hf", "4d", "1/3", "2/3", 0], ["Hf", "6g", 0.2525, 0, 0.25], ["Ge", "6g", 0.6109, 0, 0.25]], "relaxed_in": "r²SCAN", "starting_structure": "a calculated one from the Materials Project", "slab": {"atoms": 48, "thickness_A": 12.9, "surface_cell": {"a": 7.96, "b": 9.69, "gamma": 65.8}}}, "ground_state": {"method": "r²SCAN", "program": "dft", "energy_above_hull_meV_per_atom": 8, "magnetic_order": "none"}, "notes_on_the_results": {"notes": ["Another cut of this face gives 2.06 J/m², as the mean of its two sides."]}, "run_times": {"this_property": ["The learned potential PET-OMat, first guess at the structure, which DFT may not use (16 atoms): 8 s on 4 vCPUs (Intel Xeon).", "The learned potential PET-OMat, screening and relaxations of candidate slabs, 3 runs (at most 112 atoms): from 46 s (1 face) to 2.3 min (11 faces) on 16 vCPUs, summing to 4.0 min.", "r²SCAN relaxation in a fixed cell, 3 runs (cell with vacuum): from 47 s (32 atoms, 35 k-points, 4 steps) to 2.5 min (64 atoms, 15 k-points, 5 steps) on 16 vCPUs (Intel Xeon), summing to 4.1 min.", "r²SCAN single point, 6 runs: from 40 s (16 atoms, 588 k-points) to 6.9 min (16 atoms, 672 k-points) on 4 vCPUs, summing to 25 min.", "r²SCAN single point (64 atoms, 28 k-points, cell with vacuum): 3.2 min on 16 vCPUs (Intel Xeon).", "r²SCAN relaxation in a fixed cell, 2 runs (48 atoms, 20 k-points, cell with vacuum, 6 steps): 2.4 to 5.7 min each on 16 vCPUs (Intel Xeon).", "r²SCAN single point, 2 runs (48 atoms, 42 k-points, cell with vacuum): 4.2 to 5.3 min each on 16 vCPUs (Intel Xeon).", "Together these used 9.4 vCPU-hours.", "These runs were for 5 cuts of its faces together."]}}